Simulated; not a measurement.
{"formula": "CaNb2Ga4", "space_group": "I4/mmm", "property": "relaxed structure and formation energy", "method": {"name": "r²SCAN", "program": "dft", "known_error": "On alloys and other crystals with few anions or none in our tests, it missed measured formation enthalpies by 0.05 eV per atom and volumes by 1.5% on average. Its competing phases and elements may have used any of our builds. Put on one zero, their energies agreed within 0.13 meV per atom in nine of ten, but about one magnetic run in fifty ended in another state."}, "notes": ["A learned potential took the relaxation's first steps, and DFT finished it. No distortion of lower symmetry was looked for, except any that an order of spins or orbitals brings, so the crystal may be unstable against one.", "The hull is built from a list of measured and predicted phases of these elements, in the same method. Most of those were relaxed by a learned potential and then loosely by DFT, which in a few left the potential's cell as it was.", "In our tests the cohesive energies of 22 transition metals missed by 0.4 eV per atom on average, and a compound carries its elements' errors in proportion.", "The states at the Fermi level are averaged over about 0.1 eV.", "The formation energy is relative to fcc Ca, bcc Nb and α-Ga.", "Our list of phases has no other structure of this formula, so none was compared."], "structure": {"cell": {"a": 6.816, "c": 5.498}, "sites": [["Ca", "2a", 0, 0, 0], ["Nb", "4d", 0, 0.5, 0.25], ["Ga", "8h", 0.3003, 0.3003, 0]], "relaxed_in": "r²SCAN", "before_relaxation": {"source": "a calculated one from the Alexandria database", "space_group": "I4/mmm", "cell": {"a": 6.867, "c": 5.527}, "sites": [["Ca", "2a", 0, 0, 0], ["Nb", "4d", 0, 0.5, 0.25], ["Ga", "8h", 0.3002, 0.3002, 0]]}}, "values": {"formation_energy_eV_per_atom": -0.407, "energy_above_hull_meV_per_atom": 92, "cohesive_energy_eV_per_atom": 4.16, "band_gap_eV": 0.0, "states_at_fermi_level_per_eV_per_atom": 0.62, "unenhanced_sommerfeld_coefficient_mJ_per_K2_per_mol_of_atoms": 1.46, "density_g_per_cm3": 6.56, "volume_Å3_per_atom": 18.24, "magnetic_order": "none", "dimensions_of_bonding": 3, "is_polar": false, "nearest_neighbours_Å": {"Ga–Ga": 2.72, "Nb–Nb": 2.75, "Ca–Ga": 2.89}, "neighbours": {"Ca": "12 Ga (4 at 2.89 and 8 at 3.36 Å)", "Nb": "2 Nb at 2.75 Å and 8 Ga at 2.82 Å", "Ga": "4 Ga (2 at 2.72 and 2 at 2.91 Å), 4 Nb at 2.82 Å and 3 Ca (1 at 2.89 and 2 at 3.36 Å)"}, "shortest_distances_of_other_pairs_Å": {"Ca–Nb": 3.67}, "lowest_mixture_of_other_formulas": [{"formula": "CaGa2", "space_group": "P6_3/mmc", "share_of_atoms": 0.429, "formation_energy_eV_per_atom": -0.601, "structure_is_from": "the Materials Project"}, {"formula": "Nb3Ga2", "space_group": "P4/mbm", "share_of_atoms": 0.357, "formation_energy_eV_per_atom": -0.449, "structure_is_from": "the Materials Project"}, {"formula": "NbGa2", "space_group": "Pnma", "share_of_atoms": 0.214, "formation_energy_eV_per_atom": -0.378, "structure_is_by_analogy": true}], "energy_above_that_mixture_meV_per_atom": 92}, "notes_on_the_results": {"notes": ["Weak moments appear on a coarse mesh of k-points, but not on the finest."]}, "run_times": {"relaxation_and_ground_state": ["The learned potential PET-MAD, first guess at the structure, which DFT may not use (7 atoms): 15 s on 4 vCPUs (AMD EPYC).", "r²SCAN single point, 14 runs: from 5 s (7 atoms, 4×4×4 k-mesh, spin-polarised) to 33 s (7 atoms, 9×9×9 k-mesh, spin-polarised) on 4 vCPUs (AMD EPYC), summing to 4.1 min.", "r²SCAN single point, 4 runs (14 atoms, spin-polarised): from 12 s (128 k-points, light settings) to 25 s (360 k-points) on 16 vCPUs (AMD EPYC), summing to 72 s.", "r²SCAN relaxation, 3 runs (7 atoms): from 10 s to 13 s (both of those: 7×7×7 k-mesh, spin-polarised, 5 steps) on 16 vCPUs (AMD EPYC), summing to 33 s.", "r²SCAN single point with band energies (7 atoms, 7×7×7 k-mesh, bands at 163 k-points): 12 s on 4 vCPUs (AMD EPYC).", "Together these used 46 vCPU-minutes."]}}